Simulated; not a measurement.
{"formula": "Zn2Ga3Sn", "space_group": "Cmcm", "property": "relaxed structure and formation energy", "method": {"name": "r²SCAN", "program": "dft", "known_error": "On alloys and other crystals with few anions or none in our tests, it missed measured formation enthalpies by 0.05 eV per atom and volumes by 1.5% on average. Its competing phases and elements may have used any of our builds. Put on one zero, their energies agreed within 0.13 meV per atom in nine of ten, but about one magnetic run in fifty ended in another state."}, "notes": ["A learned potential took the relaxation's first steps, and DFT finished it. No distortion of lower symmetry was looked for, except any that an order of spins or orbitals brings, so the crystal may be unstable against one.", "The values with spin–orbit coupling rest on a further run, with no atom moved. All the others leave it out.", "The hull is built from a list of measured and predicted phases of these elements, in the same method. Most of those were relaxed by a learned potential and then loosely by DFT, which in a few left the potential's cell as it was.", "The states at the Fermi level are averaged over about 0.1 eV.", "A label such as Ga1 counts that element's sites, in the structure's order.", "The formation energy is relative to hcp Zn, α-Ga and grey Sn.", "Our list of phases has no other structure of this formula, so none was compared.", "r²SCAN puts grey tin, the reference for Sn, about 0.1 eV per atom too far below white tin, the metal (against the real difference in Mehl et al., arXiv:2010.07168). So a metal's formation energy can be about 0.1 eV too high for each Sn atom, as our fit to measured intermetallics also finds, with a wide scatter. That changes its energy above the hull only where elemental Sn is a competing phase."], "caution": "Some of these results are doubtful; see the notes after them.", "values": {"formation_energy_eV_per_atom": 0.126, "energy_above_hull_meV_per_atom": 126, "cohesive_energy_eV_per_atom": 2.33, "band_gap_eV": 0.0, "states_at_fermi_level_per_eV_per_atom": 0.34, "unenhanced_sommerfeld_coefficient_mJ_per_K2_per_mol_of_atoms": 0.81, "density_g_per_cm3": 6.86, "volume_Å3_per_atom": 18.49, "magnetic_order": "none", "formation_energy_with_spin_orbit_eV_per_atom": 0.127, "band_gap_with_spin_orbit_eV": 0.0, "states_at_fermi_level_with_spin_orbit_per_eV_per_atom": 0.34, "dimensions_of_bonding": 3, "is_polar": false, "nearest_neighbours_Å": {"Zn–Ga": 2.68, "Zn–Zn": 2.68, "Ga–Ga": 2.71, "Ga–Sn": 2.84}, "neighbours": {"Zn": "2 Zn at 2.68 Å, 6 Ga (2 at 2.68, 2 at 2.77 and 2 at 2.86 Å) and 2 Sn at 2.95 Å", "Ga1": "4 Ga (2 at 2.71 and 2 at 2.87 Å), 4 Zn at 2.77 Å and 1 Sn at 2.84 Å", "Ga2": "4 Zn (2 at 2.68 and 2 at 2.86 Å), 4 Ga (1 at 2.78, 1 at 2.87 and 2 at 3.25 Å) and 3 Sn (2 at 3.10 and 1 at 3.35 Å)", "Sn": "7 Ga (1 at 2.84, 4 at 3.10 and 2 at 3.35 Å) and 4 Zn at 2.95 Å"}, "shortest_distances_of_other_pairs_Å": {"Sn–Sn": 3.92}, "lowest_mixture_of_other_formulas": [{"formula": "Ga", "share_of_atoms": 0.5}, {"formula": "Zn", "share_of_atoms": 0.333}, {"formula": "Sn", "share_of_atoms": 0.167}], "energy_above_that_mixture_meV_per_atom": 126}, "structure": {"cell": {"a": 9.251, "b": 8.968, "c": 5.35}, "sites": [["Zn", "8e", 0.2611, 0, 0], ["Ga", "4c", 0, 0.0233, 0.25], ["Ga", "8g", 0.15, 0.7426, 0.25], ["Sn", "4c", 0, 0.3405, 0.25]], "relaxed_in": "r²SCAN", "before_relaxation": {"source": "a calculated one from the Alexandria database", "space_group": "Cmcm", "cell": {"a": 9.432, "b": 9.35, "c": 5.274}, "sites": [["Zn", "8e", 0.2505, 0, 0], ["Ga", "4c", 0, 0.057, 0.25], ["Ga", "8g", 0.1494, 0.7454, 0.25], ["Sn", "4c", 0, 0.3638, 0.25]]}}, "notes_on_the_results": {"notes": ["In a separate calculation of its elastic constants at 0 K, a strain lowered the structure's energy, so it came out mechanically unstable. These values are for it undistorted.", "No lower state came from starting with parallel spins."]}, "run_times": {"relaxation_and_ground_state": ["The learned potential PET-MAD, first guess at the structure, which DFT may not use (12 atoms): 11 s on 4 vCPUs (AMD EPYC).", "r²SCAN single point, 5 runs (12 atoms): from 6 s (144 k-points, light settings) to 24 s (144 k-points, spin-polarised, light settings) on 4 vCPUs, summing to 64 s.", "r²SCAN relaxation, 2 runs (12 atoms): 12 s (384 k-points, 6 steps) and 43 s (160 k-points, 11 steps) on 16 vCPUs.", "r²SCAN single point with band energies (12 atoms, 200 k-points, bands at 171 k-points): 7 s on 16 vCPUs (AMD EPYC).", "r²SCAN single point with density of states (12 atoms, 108 k-points, 864-point k-mesh for the density of states): 6 s on 16 vCPUs (AMD EPYC).", "r²SCAN+SOC single point with density of states (12 atoms, 108 k-points, 864-point k-mesh for the density of states): 27 s on 16 vCPUs (AMD EPYC).", "Together these used 30 vCPU-minutes."]}}